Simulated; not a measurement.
{"formula": "RhIrZn4Ge2", "space_group": "P-6m2", "property": "Bader charges", "method": {"name": "r²SCAN, with Bader's analysis of the density", "program": "our DFT code", "known_error": "In our tests on over 100 crystals, our DFT code's and VASP's mean charges of an element differed by 0.01 e in the median, and by about 0.3 e at most, in perchlorates, where our DFT code's match a calculation with all the electrons."}, "notes": ["Sites are numbered by element in the order of the structure's list, and are given only where an element's atoms differ by 0.05 e or more.", "A Bader charge is not an oxidation state: in a salt it's usually smaller, and in an alloy it also counts how the atoms share the space.", "Our own script averages the atoms' charges, and gives any maximum of the density on a bond between two like atoms of a non-metal or metalloid to those atoms.", "Electrons between the atoms, as in an electride, count as an atom's unless the density has a maximum there.", "The values leave out spin–orbit coupling."], "values": {"mean_charges_e": {"Rh": -0.94, "Ir": -1.29, "Zn": 0.42, "Ge": 0.27}, "charges_of_unlike_sites_e": {"Ge1": 0.17, "Ge2": 0.38}, "mean_basin_volumes_Å3": {"Rh": 18.1, "Ir": 20.8, "Zn": 13.0, "Ge": 15.7}}, "structure": {"cell": {"a": 4.144, "c": 8.225}, "sites": [["Rh", "1a", 0, 0, 0], ["Ir", "1d", "1/3", "2/3", 0.5], ["Zn", "2g", 0, 0, 0.319], ["Zn", "2h", "1/3", "2/3", 0.1777], ["Ge", "1e", "2/3", "1/3", 0], ["Ge", "1f", "2/3", "1/3", 0.5]], "relaxed_in": "r²SCAN", "starting_structure": "a calculated one from the Open Quantum Materials Database"}, "ground_state": {"method": "r²SCAN", "program": "our DFT code", "energy_above_hull_meV_per_atom": 15, "magnetic_order": "none"}, "run_times": {"this_property": ["Our DFT code, r²SCAN single point with Bader charges (8 atoms, 864 k-points): 33 s on 4 vCPUs (AMD EPYC)."]}}